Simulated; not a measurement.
{"subject": "InGaZnO₄ with Ce on 11.1% of the Ga sites (1.4×10²¹ cm⁻³)", "series": ["Dopants on 11.1% of the Ga sites of InGaZnO₄ (1.4×10²¹ cm⁻³)", "Ce on Ga in InGaZnO₄"], "host": {"name": "InGaZnO₄", "space_group": "R3m", "conventional_vectors_ang": {"a": [-1.655, 2.867, 0.0], "b": [3.311, 0.0, 0.0], "c": [0.0, 0.0, -25.765]}, "about": "Its lattice was relaxed beforehand in our DFT code, with r²SCAN. It's a crystal with its Ga and Zn in separate layers. Real IGZO has those mixed, and in transistors is mostly amorphous.", "conduction_edge_at": "Γ", "valence_edge_at": "0.33 of the way from Γ to Z"}, "cell": {"about": "One neutral dopant in a periodic cell with the undoped lattice, so the dopants form an ordered array, all of them substitutional, with no pairs, clusters or compensating defects. It doesn't show whether so much can be dissolved, or how much of it would be active in a real sample. In particular, one neutral dopant can't form a negative DX centre by taking another's electron.", "formula": "Zn9In9Ga8O36Ce", "nearest_dopants_apart_ang": 9.9, "vectors_ang": [[-4.966, 8.601, 0.0], [9.932, 0.0, 0.0], [4.966, -0.956, -8.588]]}, "structure": {"method": "r²SCAN in VASP 6.6.1 (our patched build), on a k-mesh of 3×3×3, through Γ, with our own optimiser. PBEsol first relaxed 6 starts with no symmetry in a cell of 63 atoms: the dopant on its site, with its neighbours moved out or in, with a bond broken in either of two ways, and shaken. r²SCAN then relaxed the lowest few there, each with the symmetry that it nearly had, and the best once more with no symmetry and a bond stretched. A form with less symmetry is taken only if it's lower by about 0.03 eV. In r²SCAN, a dopant whose valence differs from the replaced atom's began with a moment, and unless one is given lost it, or was lower without it. A hybrid's own relaxation, which wasn't run, might trap a carrier that this leaves free.", "site": "Ga site, beside 5 O", "point_group": "m", "dopant's_move_ang": 0.08, "bonds_ang": ["O 2.174", "O 2.178", "O 2.178", "O 2.220", "O 2.225"], "the_replaced_atom's_bonds_ang": ["O 1.911", "O 1.911", "O 1.911", "O 1.954", "O 1.971"], "atoms_near_the_dopant_ang": ["Ce 0.000 0.000 0.000", "O 0.000 -2.174 0.048", "O -1.885 1.090 0.049", "O 1.885 1.090 0.049", "O 0.000 -0.003 2.220", "O 0.000 -0.002 -2.225", "Zn -1.730 1.007 -2.508", "Zn 1.730 1.007 -2.508", "Zn 0.000 -2.006 -2.520", "Ga 1.696 -2.918 0.087", "Ga -1.696 -2.918 0.087", "Ga 3.376 -0.008 0.096", "Ga -3.376 -0.008 0.096", "Ga -1.677 2.932 0.090", "Ga 1.677 2.932 0.090", "In -1.669 0.968 3.175", "In 1.669 0.968 3.175", "In 0.000 -1.934 3.199", "O 3.318 -0.017 -1.904", "O -3.318 -0.017 -1.904", "O 3.316 -1.913 0.067", "O -3.316 -1.913 0.067", "O 0.000 3.830 0.050", "O 1.673 -2.876 -1.898", "O -1.673 -2.876 -1.898", "O -1.652 2.892 -1.903", "O 1.652 2.892 -1.903", "O 1.658 -2.850 2.048", "O -1.658 -2.850 2.048", "O -1.629 2.872 2.046", "O 1.629 2.872 2.046", "O 3.314 -0.005 2.054", "O -3.314 -0.005 2.054"], "notes": ["This cell's shape keeps only a mirror of the crystal's symmetry."]}, "lattice_strain": {"method": "r²SCAN in VASP 6.6.1 (our patched build): the doped cell's stress, less the undoped cell's and corrected for the plane waves' cutoff and the forces left on its atoms, over the host's stiffness. This is the strain that would free the cell, to first order, averaged over the dopant's orientations. It includes the free carriers' own effect. The bands below are at the undoped lattice, and the gap's further change is the undoped host's under this strain, in r²SCAN.", "known_error": "Against measured lattices, for 17 dopants in Si, Ge, diamond, GaAs, GaSb and two oxides, the median error in the strain over the dopants' density was 0.25 Å³, or 9%, with every sign right, which passed our check. In those oxides, Nb's in SrTiO₃ was 1% too large, and Sn's in In₂O₃ 37% too small. It has no layered host. ", "mean_linear_strain_percent": 0.837, "by_axis_percent": {"across c": 0.884, "along c": 0.741}, "linear_strain_over_the_dopants'_density_ang3": 6.14, "gap's_further_change_eV": -0.094}, "bands": {"method": "Each method is a self-consistent run in VASP 6.6.1 (our patched build) on the structure above, with a Gaussian smearing of 0.08 eV and no spin–orbit coupling. Our own script unfolds its orbitals by projecting them on the host's Bloch states. A doped cell's band edge is where most of the weight of the host's edge state has gone, so the dopant's own states may lie in the gap beyond it. Where the dopant splits degenerate states, an edge or valley is the mean of those that fold onto one k-point of the cell. Changes are from the same cell with no dopant, and an edge's own shift is against the mean potential at the cores of the host's atoms beyond the dopant's neighbours. A share on an atom is that of the weight within all the atoms' spheres. Carriers count as free where over half of their orbital (or 35%, if that gives a whole number of them) lies on the host's few states nearest the edge, or nearly all on its nearest dozen, and the edge itself holds some. Two filled orbitals that share one such state evenly count as one. The plane waves reach 430 eV, with the PAW files Ce_GW, Ga_d_GW, In_d_GW, O_GW and Zn_GW. The undoped host's Fermi surface for that many carriers comes from fine k-meshes of its primitive cell, in the same method, at 0 K, and gives the rigid bands' values. The unfolded band's shift and slope at one pair of k-points then give the values with the dopant, and those with the same carriers in a uniform background in its place. Those points lie away from the array's Bragg planes, on HSE06's surface for the nearest of 0.5, 1, 2 or 3 carriers in the cell. An ordered array also slows an orbital just by mixing in the host's states that it folds nearby, as a random alloy wouldn't. So the slope is divided by that which the same mixture of up to 14 of the nearest would have in the rigid bands. The Fermi level and the edges keep the array's repulsion between those states, except among nearly level ones, whose mean is taken. The optical mass is ne²/ε₀ωp², with ωp unscreened, so a measured plasma edge lies lower by about √ε∞. It has no enhancement by phonons. None of these functionals has the carriers' dynamical screening, which narrows a real doped crystal's gap, and only the hybrid has part of their exchange. The absorption edge is the lowest vertical transition that the carriers don't block, whether or not it's allowed, with no excitons or band tails. The band that holds no carriers is taken to shift as its edge does. The array folds host states near the conduction edge onto each other, and the dopant's self-consistent potential mixes them. The scattering potential is the root-mean-square matrix element between those that first become nearly level, about 1.51 eV from the edge and 0.73 Å⁻¹ apart, times the cell's volume. Where a second band is nearly level at the same wavevector, the mean includes the element with it too, which may be zero by symmetry. In the Born approximation the rate of scattering between them goes as its square. It isn't a mobility, and says nothing of scattering between other states. It's left out where the dopant mixes them strongly with further levels. Levels are from the doped cell's valence edge, and their ranges are over the k-points that were run. The dopant's own are the states with over a quarter of their weight on it, within the energies that were looked at. For these levels, an edge that isn't well defined is taken as the undoped cell's, aligned by the potential at the cores, or, in a cell with no free carriers or partly filled band, as its lowest empty level, if that is higher.", "known_error": "The masses missed our check against measured plasma energies: for 10 pairs of host and dopant, HSE06's median error was 32%, and the meta-GGAs' 19 to 34%. In HSE06, Mo in In₂O₃ got no mass, and counts as a miss. P in Ge was within 1%, Sn in In₂O₃ about 10% too light, C in GaAs 45% too heavy, and Nb in SrTiO₃ 65% too light. Two labs' masses for Al in ZnO themselves differ by a factor of 1.8. The rise of the absorption edge, or of the Fermi level over the valence edge, missed our check: for 10 donors in oxides and GaN, HSE06's was always above the measured one, by a median of 0.24 eV, or 82%, and the meta-GGAs' by 0.23 to 0.29 eV. It had the right order in 39 of the 41 pairs of one lab's samples that differ by over 0.05 eV. The gap's narrowing by carriers missed our check: for Si in β-Ga₂O₃ and Zn in GaAs, HSE06 gave only about 12% of that inferred from measurements, and the meta-GGAs about 5%. Which of a dopant's carriers are bound, and its own levels, weren't checked against measurements, and one dopant in a cell can't be a mixture of charge states. Mo on 6.25% of In₂O₃'s In sites has no free electrons here in HSE06, though measured Mo-doped films have 2 to 5×10²⁰ cm⁻³. In our tests on F in ZnO and Al in Si, a cutoff of 620 eV with finer grids moved the meta-GGAs' change of gap, Fermi level and mass by at most 1%. For Al in 54 atoms of Si, a finer k-mesh moved HSE06's by 3%, 1% and under 1%. The array's shape matters. For 147 dopants in two shapes of cell, scaled to one concentration, r²SCAN's change of gap differed by a median of 0.012 eV (28% of it), and for one in ten by over 0.04 eV, or more than its own size. Between two shapes of cell, for 120 donors and acceptors in r²SCAN, the dopant's effect on the Fermi level differed by a median of 0.006 eV (2% of its depth), and for one in ten by over 0.04 eV (9%). Its effect on the mass differed by under 4% of the mass for nine in ten. ", "HSE06, a screened hybrid": {"k_mesh": "2×2×2, shifted off Γ", "spin": "It was started with a moment, and the array's moments are all parallel. An edge's level is the two spins' mean.", "outcome": "It gives no free carriers.", "moment_bohr_magnetons": {"cell": 1.0, "in_the_dopant's_sphere": 0.79, "in_its_neighbours'": -0.04}, "undoped_gap_eV": 2.995, "conduction_edge": {"note": "It isn't well defined, since the dopant spreads its weight over levels that lie well apart.", "split_in_the_majority_spin_between": [{"shift_eV": -0.286, "weight_percent": 38}, {"shift_eV": 0.419, "weight_percent": 53}]}, "valence_edge": {"shift_eV": 0.023, "weight_kept_percent": 92, "on_the_dopant_percent": 0.3, "minority_spin_over_majority_eV": 0.003}, "gap_between_the_cell's_filled_and_empty_bands_at_the_k_points_run_eV": 0.203, "conduction_band_at_the_level_that_one_electron_for_each_dopant_would_reach": {"slope_over_the_undoped_band's": 0.99, "with_only_the_seven_nearest_put_down_to_the_array": 0.98, "with_the_array's_own_slowing": 0.94, "weight_kept_percent": 89, "on_the_dopant_percent": 3.5, "mostly_in_its_shell": "f", "on_the_replaced_atom_when_undoped_percent": 1.8}, "impurity_bands_in_the_gap": [{"spin": "majority", "mean_eV": 2.89, "range_eV": [2.69, 2.92], "filled_percent": 100, "on_the_dopant_percent": 91, "on_its_neighbours_percent": 1, "can_hold_electrons": 1}], "dopant's_own_levels": [{"shell": "f", "lies": "in the gap", "spin": "majority", "mean_eV": 2.89, "range_eV": [2.86, 2.92], "filled_percent": 100, "on_the_dopant_percent": 91}], "energies_looked_at_eV": [-1.1, 6.6]}, "r²SCAN, a meta-GGA": {"k_mesh": "3×3×3, through Γ", "spin": "It was started with a moment, and the array's moments are all parallel. An edge's level is the two spins' mean.", "outcome": "States that aren't host-like lie at the Fermi level and pin it, so each dopant gives about 0.26 free electrons to the host's conduction band, or 3.5×10²⁰ cm⁻³. That is our estimate of what the band holds once it has one Fermi level with those states, whose own levels are held fixed. The run's coarse k-mesh counts 0.11. It's more sensitive still to the dopant's bonds, which are r²SCAN's in every method. ", "undoped_gap_eV": 1.749, "gap_change_eV": 0.109, "conduction_edge": {"shift_eV": 0.109, "weight_kept_percent": 80, "on_the_dopant_percent": 6.1, "split_in_the_majority_spin_between": [{"shift_eV": 0.076, "weight_percent": 80}, {"shift_eV": 0.892, "weight_percent": 11}], "minority_spin_over_majority_eV": 0.066}, "valence_edge": {"shift_eV": 0.001, "weight_kept_percent": 94, "on_the_dopant_percent": 0.2, "minority_spin_over_majority_eV": 0.003}, "free_electrons": {"with_the_dopant": {"fermi_level_above_the_conduction_edge_eV": 0.659, "fermi_level_above_the_valence_edge_eV": 2.517, "absorption_edge's_rise_eV": 0.768}, "undoped_with_rigid_bands": {"fermi_level_above_the_conduction_edge_eV": 0.66, "absorption_edge's_rise_eV": 0.662, "optical_mass_in_electron_masses": 0.331, "optical_mass_by_axis": {"across c": 0.332, "along c": 0.33}, "unscreened_plasma_energy_eV": 1.22, "states_at_the_fermi_level_per_eV_cm3": 9.7e+20}}, "dopant's_own_levels": [{"shell": "f", "lies": "in the conduction band", "spin": "majority", "mean_eV": 2.48, "range_eV": [2.36, 2.53], "filled_percent": 91, "on_the_dopant_percent": 83}, {"shell": "f", "lies": "in the conduction band", "spin": "majority", "mean_eV": 3.44, "range_eV": [3.28, 3.76], "filled_percent": 0, "on_the_dopant_percent": 93}, {"shell": "f", "lies": "in the conduction band", "spin": "minority", "mean_eV": 3.97, "range_eV": [3.7, 4.68], "filled_percent": 0, "on_the_dopant_percent": 87}, {"shell": "f", "lies": "in the conduction band", "spin": "majority", "mean_eV": 4.62, "range_eV": [4.61, 4.63], "filled_percent": 0, "on_the_dopant_percent": 97}], "energies_looked_at_eV": [-1.2, 5.4], "notes": ["We couldn't follow the unfolded band at the sampled k-points, where the dopant mixes strongly with it or another band crosses it, so it's given no mass, and its Fermi level takes the host's band as rigid beyond the edge."]}, "TASK, a meta-GGA made for band gaps": {"k_mesh": "3×3×3, through Γ", "spin": "It was started with a moment, and the array's moments are all parallel. An edge's level is the two spins' mean.", "outcome": "States that aren't host-like lie at the Fermi level and pin it, so each dopant gives about 0.19 free electrons to the host's conduction band, or 2.6×10²⁰ cm⁻³. That is our estimate of what the band holds once it has one Fermi level with those states, whose own levels are held fixed. The run's coarse k-mesh counts 0.07. It's more sensitive still to the dopant's bonds, which are r²SCAN's in every method. ", "moment_bohr_magnetons": {"in_the_dopant's_sphere": 0.68, "in_its_neighbours'": -0.06}, "undoped_gap_eV": 2.671, "gap_change_eV": 0.072, "conduction_edge": {"shift_eV": 0.077, "weight_kept_percent": 74, "on_the_dopant_percent": 10.0, "split_in_the_majority_spin_between": [{"shift_eV": 0.004, "weight_percent": 74}, {"shift_eV": 0.725, "weight_percent": 18}], "minority_spin_over_majority_eV": 0.147}, "valence_edge": {"shift_eV": 0.005, "weight_kept_percent": 94, "on_the_dopant_percent": 0.2, "minority_spin_over_majority_eV": 0.001}, "free_electrons": {"with_the_dopant": {"fermi_level_above_the_conduction_edge_eV": 0.487, "fermi_level_above_the_valence_edge_eV": 3.23, "absorption_edge's_rise_eV": 0.56}, "undoped_with_rigid_bands": {"fermi_level_above_the_conduction_edge_eV": 0.491, "absorption_edge's_rise_eV": 0.492, "optical_mass_in_electron_masses": 0.337, "optical_mass_by_axis": {"across c": 0.336, "along c": 0.34}, "unscreened_plasma_energy_eV": 1.03, "states_at_the_fermi_level_per_eV_cm3": 8.8e+20}}, "dopant's_own_levels": [{"shell": "f", "lies": "in the conduction band", "spin": "majority", "mean_eV": 3.19, "range_eV": [3.08, 3.24], "filled_percent": 96, "on_the_dopant_percent": 85}, {"shell": "f", "lies": "in the conduction band", "spin": "majority", "mean_eV": 3.94, "range_eV": [3.39, 4.27], "filled_percent": 0, "on_the_dopant_percent": 93}, {"shell": "f", "lies": "in the conduction band", "spin": "minority", "mean_eV": 4.67, "range_eV": [4.34, 5.47], "filled_percent": 0, "on_the_dopant_percent": 89}, {"shell": "f", "lies": "in the conduction band", "spin": "majority", "mean_eV": 4.9, "range_eV": [4.89, 4.91], "filled_percent": 0, "on_the_dopant_percent": 97}], "energies_looked_at_eV": [-1.2, 6.2], "notes": ["We couldn't follow the unfolded band at the sampled k-points, where the dopant mixes strongly with it or another band crosses it, so it's given no mass, and its Fermi level takes the host's band as rigid beyond the edge."]}, "LAK, a meta-GGA made for gaps and bonding": {"k_mesh": "3×3×3, through Γ", "spin": "It was started with a moment, and the array's moments are all parallel. An edge's level is the two spins' mean.", "outcome": "States that aren't host-like lie at the Fermi level and pin it, so each dopant gives about 0.2 free electrons to the host's conduction band, or 2.7×10²⁰ cm⁻³. That is our estimate of what the band holds once it has one Fermi level with those states, whose own levels are held fixed. The run's coarse k-mesh counts 0.08. It's more sensitive still to the dopant's bonds, which are r²SCAN's in every method. ", "moment_bohr_magnetons": {"in_the_dopant's_sphere": 0.72, "in_its_neighbours'": -0.03}, "undoped_gap_eV": 1.981, "gap_change_eV": 0.113, "conduction_edge": {"shift_eV": 0.118, "weight_kept_percent": 76, "on_the_dopant_percent": 8.2, "split_in_the_majority_spin_between": [{"shift_eV": 0.078, "weight_percent": 76}, {"shift_eV": 0.787, "weight_percent": 15}], "minority_spin_over_majority_eV": 0.08}, "valence_edge": {"shift_eV": 0.005, "weight_kept_percent": 94, "on_the_dopant_percent": 0.2, "minority_spin_over_majority_eV": 0.003}, "free_electrons": {"with_the_dopant": {"fermi_level_above_the_conduction_edge_eV": 0.545, "fermi_level_above_the_valence_edge_eV": 2.639, "absorption_edge's_rise_eV": 0.658}, "undoped_with_rigid_bands": {"fermi_level_above_the_conduction_edge_eV": 0.546, "absorption_edge's_rise_eV": 0.548, "optical_mass_in_electron_masses": 0.324, "optical_mass_by_axis": {"across c": 0.324, "along c": 0.324}, "unscreened_plasma_energy_eV": 1.08, "states_at_the_fermi_level_per_eV_cm3": 8.6e+20}}, "conduction_band_at_the_level_that_one_electron_for_each_dopant_would_reach": {"slope_over_the_undoped_band's": 0.95, "with_only_the_seven_nearest_put_down_to_the_array": 0.94, "with_the_array's_own_slowing": 0.9, "weight_kept_percent": 85, "on_the_dopant_percent": 8.4, "mostly_in_its_shell": "f", "on_the_replaced_atom_when_undoped_percent": 1.9}, "scattering_potential_for_electrons_eV_ang3": 77.0, "dopant's_own_levels": [{"shell": "f", "lies": "in the conduction band", "spin": "majority", "mean_eV": 2.6, "range_eV": [2.5, 2.65], "filled_percent": 95, "on_the_dopant_percent": 86}, {"shell": "f", "lies": "in the conduction band", "spin": "majority", "mean_eV": 3.93, "range_eV": [3.78, 4.2], "filled_percent": 0, "on_the_dopant_percent": 90}, {"shell": "f", "lies": "in the conduction band", "spin": "minority", "mean_eV": 4.56, "range_eV": [4.22, 5.1], "filled_percent": 0, "on_the_dopant_percent": 87}, {"shell": "f", "lies": "in the conduction band", "spin": "majority", "mean_eV": 5.53, "range_eV": [5.51, 5.54], "filled_percent": 0, "on_the_dopant_percent": 87}], "energies_looked_at_eV": [-1.2, 5.6], "notes": ["The sampled k-points lie too far beyond this Fermi surface to give a mass with the dopant."]}}, "run_times": ["PBEsol relaxation of a doped cell in VASP, 6 runs (63 atoms): 652 to 2,122 s each on 8 vCPUs (AMD EPYC, Intel Xeon).", "r²SCAN relaxation of a doped cell in VASP, 8 runs (63 atoms): 1,815 to 7,885 s each on 32 vCPUs (AMD EPYC, Intel Xeon).", "r²SCAN bands of the doped cell in VASP (63 atoms): 2,180 s on 32 vCPUs (AMD EPYC).", "r²SCAN bands of the undoped cell in VASP (63 atoms): 794 s on 32 vCPUs (AMD EPYC).", "TASK bands of the doped cell in VASP (63 atoms): 2,420 s on 32 vCPUs (AMD EPYC).", "TASK bands of the undoped cell in VASP (63 atoms): 1,059 s on 32 vCPUs (AMD EPYC).", "LAK bands of the doped cell in VASP (63 atoms): 1,792 s on 32 vCPUs (AMD EPYC).", "LAK bands of the undoped cell in VASP (63 atoms): 660 s on 32 vCPUs (AMD EPYC).", "HSE06 bands of the doped cell in VASP (63 atoms): 17,473 s on 32 vCPUs (AMD EPYC).", "HSE06 bands of the undoped cell in VASP (63 atoms): 5,249 s on 32 vCPUs (AMD EPYC).", "r²SCAN stress of the doped cell in VASP (63 atoms): 2,513 s on 32 vCPUs (AMD EPYC).", "r²SCAN stress of the undoped cell in VASP (63 atoms): 613 s on 32 vCPUs (AMD EPYC)."]}